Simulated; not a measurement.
{"material": "amorphous SiO₂/largely crystalline HfO₂ with an oxide layer of 75% Sr and 25% La", "family": "dipole layers between amorphous silica and largely crystalline hafnia", "design": {"dopant": "La", "codopant": "Sr", "share": 75}, "added_cations_1e14_per_cm2": {"La": 1.81, "Sr": 5.44}, "method": "Learned potentials made this structure. NEP89 quenched the two films, and PET-MAD relaxed them, and then, with every mass set to 25 u, melted the middle of the stack at 5000 K, held it at 3200 K for 4.5 ps, cooled it to 1400 K in 9 ps and then to 100 K, and relaxed it. r²SCAN at 500 eV (PAW, Γ point, dipole correction) then relaxed it for up to 12 steps, towards 0.12 eV/Å. Atoms tagged 0 stayed where the potentials put them, and those tagged 2 moved as one body. The undoped stacks' and crystalline oxides' values were calculated beforehand in the DFT code, with the same PAW files. A threshold shift is the vacuum step of a blank, which is the same stack with a layer of HfO₂, less this stack's.", "check_against_measurements": "This method missed its check: for six elements, differences between mean shifts were 0.32 V off, where 0.25 was allowed and predicting no change gives 0.44. That supports a large change's direction, and not its size. The other quantities are unchecked. Measured with Sr alone, in other stacks: the most negative of five caps of unknown dose (Kirsch et al., Applied Physics Letters, 2008), whose shifts were 0.25 to 0.6 V in size (Sivasubramani et al., VLSI Symposium 2007).", "limits": "There is no silicon channel, gate metal or fixed charge, and the layer was put at the interface by hand. The potentials have no explicit long-range electrostatics. PET-MAD's energies favour large dipoles more than r²SCAN's do, so it probably exaggerates differences between layers. The slab's free faces can set its gap. The melt's height is fixed by an assumed volume for each oxide, which the added thickness mostly repeats.", "note": "This is one small glass. Its step scatters from glass to glass by 0.6 to 1.2 V, depending on the layer, so only the mean of many is a prediction. A state's shares are as the DFT code divides it among the atoms, and another division would give other shares.", "zero_of_the_shifts": "The blank only adds HfO₂ to HfO₂, which should shift nothing, yet its vacuum step lies 0.26 ± 0.05 V from that of the stack with no layer, for an unknown cause. So the zero of these shifts is unsure by about that much, and those from the blank were mostly more negative than the measured ones.", "threshold_shift_of_all_cells_V": {"mean": -1.017, "standard_error": 0.077, "cells": 128, "mean_from_the_stack_with_no_layer": -0.752}, "r2SCAN": {"vacuum_step_hafnia_less_silica_eV": -1.38, "slab_gap_eV": 3.844, "highest_filled_state_shares": {"O": 0.92, "Si": 0.0, "Hf": 0.02, "Sr": 0.03, "La": 0.03}, "lowest_empty_state_shares": {"O": 0.44, "Si": 0.01, "Hf": 0.52, "Sr": 0.03, "La": 0.0}, "threshold_shift_V": -0.3, "largest_force_left_eV_per_angstrom": 0.048, "dopants": {"La": {"effective_coordination_number": 5.28, "oxygen_bond_angstrom": 2.436, "share_of_its_oxygens_on_Si": 0.58, "share_of_its_oxygens_on_Hf": 0.5}, "Sr": {"effective_coordination_number": 5.37, "oxygen_bond_angstrom": 2.544, "share_of_its_oxygens_on_Si": 0.57, "share_of_its_oxygens_on_Hf": 0.57}}, "Si_O_Si_bridges": 39, "oxygens_on_one_Si": 18, "O_O_bonds": 0}, "structure_from_the_learned_potentials": {"cell_angstrom": [10.5, 10.5, 29.0], "elements": "O O Si O O Si O Si Si O O O Si O O O O O O O O O O Si O O O O O Si Si O Si Si O O O O Si O O O O Si Si O Si Si Si O O Si Si O Si O O O Si O O O Si O Si O O Si O O O Si O O Hf O O O Hf O Hf O O O O O O Hf O O Hf O O O O O Hf O Hf O Hf O Hf O Hf Hf O Hf Hf Hf O Hf O O Hf O O Hf O Hf O Hf O O O O O O O O Hf Hf O Hf O O O O Hf O Hf O O O O Sr O O O Sr Sr O O Sr La O O Sr La Sr O", "tags": "10111001000001111011110001100110010111100010001010000010110100100001101012122121121112211211112112221122221222212121212211221221111211122221121211111111111111111", "positions_angstrom": [[6.92, 7.229, 11.379], [4.267, 9.809, 8.784], [4.578, 1.02, 11.26], [7.599, 5.966, 16.049], [2.146, 9.293, 10.288], [1.011, 0.326, 6.736], [6.202, 9.382, 6.863], [6.171, 7.19, 12.839], [4.406, 6.244, 7.205], [1.91, 1.123, 5.635], [3.037, 5.492, 7.596], [6.726, 3.792, 5.176], [10.164, 8.204, 6.624], [1.147, 6.479, 9.925], [4.166, 9.974, 11.813], [9.308, 9.889, 14.322], [8.124, 2.38, 11.684], [7.624, 4.59, 7.594], [1.45, 10.388, 12.478], [6.496, 8.464, 13.728], [6.074, 1.172, 10.434], [3.268, 1.188, 10.161], [8.337, 10.475, 7.854], [10.288, 6.881, 9.165], [7.386, 8.302, 8.902], [1.923, 3.996, 9.377], [10.49, 2.587, 13.43], [5.408, 3.419, 7.457], [9.9, 5.67, 8.159], [3.114, 6.507, 12.759], [0.495, 2.835, 14.921], [10.489, 1.35, 7.442], [3.357, 1.663, 6.162], [1.467, 5.024, 10.601], [8.288, 2.269, 6.522], [4.739, 1.896, 12.562], [0.206, 4.331, 11.301], [2.634, 5.377, 11.681], [7.916, 8.135, 10.457], [9.252, 4.658, 5.672], [2.946, 2.609, 7.443], [0.332, 9.541, 6.011], [1.993, 3.435, 15.179], [2.288, 4.052, 7.771], [7.985, 3.82, 6.203], [8.599, 2.178, 9.158], [7.313, 2.304, 10.307], [4.647, 9.438, 7.243], [2.848, 10.326, 9.285], [0.233, 6.815, 5.989], [1.908, 10.267, 7.961], [6.268, 4.406, 8.447], [8.918, 1.454, 7.76], [4.84, 5.424, 5.839], [2.826, 9.488, 16.383], [10.433, 8.205, 8.238], [5.03, 4.985, 15.839], [6.564, 3.716, 9.87], [7.622, 9.087, 7.517], [9.221, 7.106, 10.354], [4.16, 0.255, 6.389], [5.475, 5.844, 8.414], [6.537, 5.123, 15.152], [4.175, 7.852, 6.995], [10.364, 5.351, 6.627], [8.543, 8.26, 6.464], [1.026, 4.237, 6.77], [2.587, 9.451, 11.881], [2.336, 7.934, 12.485], [4.233, 2.712, 5.245], [8.444, 9.414, 11.243], [5.255, 3.833, 5.861], [6.635, 5.794, 13.628], [6.589, 0.897, 23.764], [6.9, 2.435, 19.759], [6.592, 4.396, 23.774], [1.338, 0.895, 23.765], [3.194, 5.589, 18.259], [2.633, 9.637, 23.396], [7.416, 8.756, 18.663], [4.07, 7.456, 18.615], [9.359, 2.644, 22.005], [5.354, 1.089, 20.216], [2.177, 7.85, 19.353], [3.589, 3.27, 17.113], [9.031, 7.896, 23.817], [6.637, 6.143, 21.812], [2.229, 1.804, 17.221], [2.286, 1.461, 19.201], [6.634, 9.646, 21.807], [0.761, 6.252, 19.015], [3.493, 0.461, 16.148], [1.176, 5.973, 16.818], [4.066, 9.64, 19.042], [6.638, 2.653, 21.81], [9.54, 5.932, 18.18], [0.277, 2.646, 19.58], [1.386, 6.141, 21.812], [2.636, 2.64, 23.398], [6.59, 7.898, 23.766], [2.181, 9.953, 19.657], [5.609, 4.156, 20.055], [7.885, 9.643, 23.391], [4.106, 9.639, 22.005], [10.472, 0.894, 22.291], [7.886, 2.642, 23.395], [10.133, 7.97, 19.95], [7.886, 6.143, 23.398], [2.635, 6.138, 23.4], [10.471, 7.893, 22.292], [3.779, 7.89, 23.823], [10.47, 9.812, 15.835], [3.784, 4.389, 23.824], [7.734, 0.506, 19.764], [5.22, 7.891, 22.295], [5.358, 7.859, 20.227], [4.108, 6.141, 22.012], [9.174, 9.72, 19.21], [1.338, 7.89, 23.768], [10.475, 4.394, 22.295], [0.396, 4.569, 20.147], [9.69, 6.09, 16.071], [9.03, 0.891, 23.816], [9.357, 9.645, 21.999], [9.358, 0.035, 17.443], [3.778, 0.885, 23.818], [1.388, 2.65, 21.811], [1.702, 9.97, 17.615], [8.794, 2.853, 19.201], [0.057, 0.573, 20.107], [2.787, 5.095, 16.023], [5.225, 4.393, 22.299], [0.719, 3.008, 17.769], [4.986, 4.434, 18.159], [0.592, 1.406, 15.756], [4.111, 2.643, 22.011], [1.384, 9.642, 21.808], [9.034, 4.392, 23.818], [5.22, 0.891, 22.292], [5.68, 6.275, 18.151], [6.024, 9.739, 19.777], [1.341, 4.393, 23.773], [1.764, 9.077, 15.248], [9.358, 6.144, 22.008], [3.835, 8.279, 16.779], [4.956, 2.142, 14.95], [2.852, 6.005, 14.269], [6.931, 0.778, 15.517], [9.81, 6.247, 14.04], [7.366, 0.221, 13.035], [7.225, 8.798, 16.01], [7.073, 3.617, 14.877], [9.848, 3.875, 15.498], [0.421, 1.777, 11.284], [8.965, 4.407, 12.984], [6.344, 2.905, 17.859], [4.639, 6.882, 12.473], [7.632, 6.396, 19.576], [8.259, 2.194, 16.565], [10.285, 8.325, 12.735], [9.651, 8.056, 16.373]]}, "structure_after_r2SCAN": {"cell_angstrom": [10.5, 10.5, 29.0], "elements": "O O Si O O Si O Si Si O O O Si O O O O O O O O O O Si O O O O O Si Si O Si Si O O O O Si O O O O Si Si O Si Si Si O O Si Si O Si O O O Si O O O Si O Si O O Si O O O Si O O Hf O O O Hf O Hf O O O O O O Hf O O Hf O O O O O Hf O Hf O Hf O Hf O Hf Hf O Hf Hf Hf O Hf O O Hf O O Hf O Hf O Hf O O O O O O O O Hf Hf O Hf O O O O Hf O Hf O O O O Sr O O O Sr Sr O O Sr La O O Sr La Sr O", "tags": "10111001000001111011110001100110010111100010001010000010110100100001101012122121121112211211112112221122221222212121212211221221111211122221121211111111111111111", "positions_angstrom": [[6.843, 7.301, 11.276], [4.267, 9.809, 8.784], [4.556, 1.081, 11.166], [7.512, 6.04, 15.856], [2.141, 9.333, 10.271], [1.011, 0.326, 6.736], [6.202, 9.382, 6.863], [6.08, 7.247, 12.711], [4.406, 6.244, 7.205], [1.91, 1.123, 5.635], [3.037, 5.492, 7.596], [6.726, 3.792, 5.176], [10.164, 8.204, 6.624], [1.16, 6.491, 9.896], [4.16, 10.052, 11.778], [9.349, 10.49, 14.015], [8.086, 2.36, 11.659], [7.624, 4.59, 7.594], [1.47, 10.509, 12.425], [6.391, 8.494, 13.642], [6.066, 1.17, 10.351], [3.279, 1.235, 10.075], [8.337, 10.475, 7.854], [10.288, 6.881, 9.165], [7.386, 8.302, 8.902], [1.973, 4.011, 9.377], [10.392, 2.849, 13.383], [5.408, 3.419, 7.457], [9.9, 5.67, 8.159], [3.019, 6.586, 12.721], [0.331, 3.112, 14.881], [10.489, 1.35, 7.442], [3.357, 1.663, 6.162], [1.427, 5.02, 10.564], [8.288, 2.269, 6.522], [4.743, 2.011, 12.421], [0.098, 4.329, 11.121], [2.497, 5.386, 11.745], [7.926, 8.167, 10.436], [9.252, 4.658, 5.672], [2.946, 2.609, 7.443], [0.332, 9.541, 6.011], [1.864, 3.626, 15.118], [2.288, 4.052, 7.771], [7.985, 3.82, 6.203], [8.599, 2.178, 9.158], [7.295, 2.3, 10.275], [4.647, 9.438, 7.243], [2.849, 10.351, 9.266], [0.233, 6.815, 5.989], [1.908, 10.267, 7.961], [6.268, 4.406, 8.447], [8.918, 1.454, 7.76], [4.84, 5.424, 5.839], [2.649, 9.824, 16.153], [10.433, 8.205, 8.238], [5.006, 5.133, 15.613], [6.57, 3.731, 9.874], [7.622, 9.087, 7.517], [9.213, 7.113, 10.355], [4.16, 0.255, 6.389], [5.475, 5.844, 8.414], [6.494, 5.191, 14.927], [4.175, 7.852, 6.995], [10.364, 5.351, 6.627], [8.543, 8.26, 6.464], [1.026, 4.237, 6.77], [2.576, 9.536, 11.849], [2.285, 8.029, 12.454], [4.233, 2.712, 5.245], [8.44, 9.455, 11.215], [5.255, 3.833, 5.861], [6.604, 5.844, 13.414], [6.402, 1.349, 23.536], [6.797, 2.872, 19.528], [6.405, 4.849, 23.546], [1.151, 1.347, 23.537], [3.211, 5.93, 17.96], [2.446, 10.09, 23.168], [7.276, 9.124, 18.564], [3.958, 7.834, 18.352], [9.172, 3.097, 21.777], [5.192, 1.54, 19.996], [2.063, 8.156, 19.104], [3.545, 3.558, 16.998], [8.843, 8.349, 23.589], [6.45, 6.596, 21.585], [2.126, 2.145, 17.064], [2.098, 1.76, 19.031], [6.447, 10.099, 21.579], [0.529, 6.692, 18.847], [3.28, 0.803, 15.892], [0.999, 6.321, 16.712], [3.893, 10.029, 18.809], [6.451, 3.106, 21.583], [9.324, 6.549, 17.973], [0.165, 3.085, 19.368], [1.199, 6.593, 21.585], [2.449, 3.093, 23.17], [6.403, 8.35, 23.538], [2.018, 10.265, 19.434], [5.618, 4.664, 19.739], [7.698, 10.096, 23.163], [3.919, 10.092, 21.777], [10.285, 1.347, 22.063], [7.699, 3.095, 23.167], [10.057, 8.442, 19.804], [7.699, 6.596, 23.17], [2.447, 6.591, 23.172], [10.284, 8.346, 22.064], [3.592, 8.343, 23.595], [10.276, 10.1, 15.626], [3.597, 4.842, 23.597], [7.539, 0.942, 19.506], [5.033, 8.344, 22.067], [5.166, 8.274, 20.002], [3.921, 6.594, 21.784], [9.001, 10.132, 19.1], [1.15, 8.343, 23.54], [10.288, 4.846, 22.067], [0.118, 5.017, 19.949], [9.558, 6.327, 15.841], [8.843, 1.344, 23.588], [9.17, 10.097, 21.771], [9.227, 0.222, 17.283], [3.591, 1.338, 23.59], [1.201, 3.103, 21.584], [1.56, 10.267, 17.408], [8.702, 3.218, 18.91], [-0.164, 1.04, 19.914], [2.571, 5.311, 15.997], [5.038, 4.846, 22.071], [0.836, 3.59, 17.661], [4.997, 4.838, 17.802], [0.374, 1.73, 15.787], [3.923, 3.096, 21.783], [1.197, 10.094, 21.581], [8.846, 4.844, 23.591], [5.032, 1.344, 22.065], [5.613, 6.778, 17.774], [5.839, 10.181, 19.552], [1.154, 4.846, 23.545], [1.57, 9.345, 15.062], [9.171, 6.596, 21.781], [3.744, 8.684, 16.531], [4.804, 2.371, 14.77], [2.759, 6.193, 14.26], [6.69, 0.82, 15.422], [9.767, 6.351, 13.823], [7.181, 0.273, 12.968], [6.813, 8.756, 16.004], [7.004, 3.684, 14.637], [9.703, 4.145, 15.459], [0.14, 1.715, 11.364], [8.874, 4.565, 12.741], [6.254, 3.208, 17.618], [4.547, 6.904, 12.377], [7.402, 6.776, 19.395], [8.069, 2.277, 16.342], [10.251, 8.52, 12.774], [9.351, 8.326, 15.768]]}, "run_times": ["melt and quench of 2 cells with the learned potential PET-MAD, 64 runs (161 atoms): 2,054 to 5,359 s each on 4 vCPUs (AMD EPYC, Intel Xeon).", "r²SCAN relaxation, 128 runs (161 atoms): 134 to 1,491 s each on 16 vCPUs (AMD EPYC, Intel Xeon).", "HSE06 single point, 4 runs (161 atoms): 350 to 534 s each on 16 vCPUs (AMD EPYC)."]}